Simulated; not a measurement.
{"material": "amorphous In₇₅Hf₂₀Ga₅ oxide", "nominal_atomic_percent": {"Ga": 1.92, "Hf": 7.69, "In": 28.85, "O": 61.54}, "how_its_cells_were_made": "The learned potential PET-MAD-S 1.6 cooled 6 melts of about 104 atoms (starting temperature 3100 to 3600 K) at 68 to 240 K/ps, with its pressure corrected to DFT's, to 45% of their starting temperature, and then to 300 K in a few ps. VASP, in r²SCAN+rVV10 without spin, then relaxed each glass's atoms and volume at 0 K. Springs kept the hot anions from pairing. So fast a quench leaves more disorder than a real glass has, and the composition may really crystallise or unmix.", "cell": "Number 6 of 6. One cell's values scatter about the glass's.", "atoms_in_the_cell": {"Ga": 2, "Hf": 8, "In": 30, "O": 64}, "structure": {"method": "A learned potential's quench, last relaxed in r²SCAN+rVV10 by our DFT code.", "cubic_cell_side_angstrom": 11.126, "positions_angstrom": {"Ga": [[0.52, 2.33, 2.6], [2.85, 2.78, 4.87]], "Hf": [[5.25, 3.59, 1.03], [1.85, 3.72, 10.71], [4.65, 8.91, 2.9], [9.66, 11.04, 7.9], [4.15, 10.76, 5.69], [6.14, 7.7, 5.72], [4.55, 6.91, 10.97], [6.58, 6.38, 2.55]], "In": [[0.45, 7.05, 10.36], [2.45, 5.73, 1.94], [9.58, 7.93, 3.84], [10.37, 5.39, 2.04], [6.96, 2.07, 9.37], [2.55, 5.46, 8.25], [5.78, 4.93, 8.14], [8.26, 3.01, 2.77], [1.08, 10.13, 4.65], [0.48, 4.94, 5.18], [9.71, 10.88, 2.56], [5.85, 2.98, 5.63], [0.29, 7.76, 7.05], [6.78, 0.31, 1.17], [2.04, 1.72, 7.81], [7.93, 4.96, 10.71], [0.79, 0.06, 10.49], [7.47, 11.08, 4.84], [8.42, 5.27, 5.53], [3.28, 8.76, 8.01], [8.46, 7.6, 8.42], [1.49, 8.92, 1.48], [9.87, 4.69, 8.3], [3.57, 0.94, 2.23], [6.42, 10.05, 8.66], [3.9, 10.71, 10.6], [8.13, 8.2, 0.45], [3.68, 5.82, 5.26], [9.74, 2.14, 10.94], [10.46, 2.03, 5.53]], "O": [[9.02, 0.61, 6.03], [10.79, 1.18, 1.41], [2.26, 2.15, 3.22], [0.16, 1.03, 7.31], [4.1, 8.71, 10.06], [0.06, 9.34, 2.83], [0.51, 5.09, 9.42], [1.56, 6.1, 6.48], [2.32, 10.94, 0.9], [9.45, 6.88, 10.34], [4.72, 10.23, 7.53], [7.58, 6.94, 4.33], [4.89, 10.47, 1.57], [3.27, 1.41, 6.09], [5.75, 0.36, 10.2], [8.43, 10.15, 1.0], [4.33, 3.76, 4.44], [7.75, 5.58, 8.7], [1.31, 3.13, 5.78], [4.5, 6.2, 9.17], [3.19, 10.35, 3.75], [7.21, 8.72, 7.02], [6.03, 3.82, 10.33], [10.0, 0.33, 9.81], [2.36, 9.79, 6.31], [2.64, 3.39, 8.87], [8.87, 3.29, 9.42], [6.25, 2.98, 7.63], [5.72, 0.93, 5.25], [8.56, 9.66, 3.87], [6.17, 8.25, 1.84], [0.61, 9.1, 10.78], [2.63, 5.8, 10.9], [4.28, 7.58, 6.47], [9.23, 4.04, 1.0], [7.76, 0.42, 8.33], [5.42, 1.89, 2.05], [9.69, 6.47, 7.06], [1.7, 7.54, 8.63], [10.03, 9.1, 8.03], [4.56, 5.49, 1.55], [3.39, 2.91, 0.57], [5.61, 9.51, 4.67], [8.68, 6.89, 2.03], [7.64, 3.52, 4.72], [3.29, 7.9, 1.71], [2.12, 5.49, 3.92], [7.7, 1.95, 0.31], [0.67, 2.23, 10.31], [9.95, 3.95, 6.35], [6.5, 5.77, 6.31], [10.11, 5.88, 4.1], [7.98, 0.99, 2.99], [0.64, 6.83, 1.41], [3.99, 4.67, 6.94], [0.07, 0.71, 4.05], [11.04, 8.53, 5.25], [2.45, 0.07, 9.13], [6.81, 4.4, 2.16], [7.18, 8.55, 9.78], [4.99, 6.99, 3.87], [0.94, 4.02, 1.53], [10.33, 3.22, 3.57], [6.57, 6.41, 0.29]]}}, "density": {"method": "The volume that VASP's r²SCAN+rVV10 gave after the learned potential's quench.", "known_error": "It was 4% from the measured density (root mean square) in 45 oxide glasses and dense films.", "g_per_cm3": 7.28}, "thermal_conductivity": {"method": "Calculated by the harmonic theory of Allen and Feldman, in r²SCAN+rVV10 without spin, by our plane-wave PAW DFT code. That relaxed the cell's atoms again at its volume, to 0.003 eV/Å, and found its force constants by perturbation theory, at 500 eV and Γ. They were interpolated to 4×4×4 wavevectors, with the long-ranged forces of the Born charges. A mode's diffusivity sums its couplings to the others by the heat flux, and we gave that sum's delta function a Gaussian's standard deviation of 0.94 meV, which is four spacings of the lower half of the modes. The modes have Bose–Einstein statistics, and the structure is frozen at every temperature. Anharmonicity, the long free paths of sound waves, any electrons' heat and a film's interfaces are left out.", "known_error": "It usually reads low, and it failed its check on films. For about 55 bulk oxide glasses at room temperature, it gave a median 0.8 of the measured value, and 0.65 to 1.1 for eight in ten. About a quarter of those were measured as diffusivities, which we multiplied by our own heat capacities. For 19 oxide and nitride films the median was 0.8 too, but that range was 0.5 to 1.6, and it predicted the changes between one laboratory's films no better than assuming none. In–Zn and In–Ga–Zn oxides read 0.45 to 0.75, and no oxide of Hf or Zr could be checked. Other temperatures are nearly unchecked, and the cold values can be much lower still, as Si₃N₄'s was at 100 K.", "at_300_k_w_per_m_k": 0.794, "along_x_y_and_z_at_300_k_w_per_m_k": [0.838, 0.785, 0.76], "by_temperature_w_per_m_k": {"100 K": 0.445, "150 K": 0.583, "200 K": 0.68, "250 K": 0.748, "300 K": 0.794, "400 K": 0.851, "500 K": 0.882, "600 K": 0.9}}, "dielectric_response": {"method": "Perturbation theory in r²SCAN+rVV10 by our DFT code, on a shifted 2×2×2 mesh, with the ions' part from the harmonic modes at Γ. One soft mode can dominate that part in a cell.", "known_error": "These weren't themselves checked against measurements. In 356 oxide cells both constants were a median 2% above those of a method in VASP, whose static constant erred by about 25% against measured oxides. That one was 1.6 to 1.8 times too high for five of nine films with much La or Zr, and only 0.4 to 0.6 of the four highest measured constants, those of Nb₂O₅, SrTa₂O₆, LaLuO₃ and a bismuth borate.", "electronic_dielectric_constant": 4.31, "static_dielectric_constant": 17.6, "mean_born_charges_e": {"Ga": 2.98, "Hf": 4.79, "In": 3.31, "O": -2.24}}, "notes_on_the_results": {"remarks": ["1 of the 6 melts showed Bragg peaks at first, and ended amorphous only when cooled again, faster."]}, "run_times": ["r²SCAN+rVV10 relaxation, perturbation theory with a field and Allen–Feldman sums in our DFT code (104 atoms): 1,035 s on 16 vCPUs (AMD EPYC)."]}